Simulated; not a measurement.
{"formula": "Y6MgSn2S14", "space_group": "P3", "property": "Mössbauer parameters", "of": {"nucleus": "119Sn"}, "method": {"name": "r²SCAN", "program": "dft", "known_error": "In our tests its isomer shifts missed 27 measured ones by 0.12 mm/s on average, and its splittings were typically a quarter off, and too large for tin(II)."}, "notes": ["The parameters are for atoms at rest. Velocities are for the γ ray of 23.87 keV. The splitting has the sign of eQVzz, for the excited level's tabulated quadrupole moment Q of −132 mb (Stone, IAEA, INDC(NDS)-0833, 2021). A site's number counts its element's sites in the structure's order.", "The isomer shift is against CaSnO₃ or SnO₂, from the density at the nucleus by a straight line that is fitted to the measured shifts of 27 sites. How well it ranks similar crystals hasn't been tested.", "Spin–orbit coupling is left out, which can move the gradients at and beside Sn. In our tests it moved some heavy elements' by next to nothing, and Bi's in Bi₂Se₃ by over half.", "The remaining notes are on the crystal's structure and ground state.", "The gap in r²SCAN is typically 20 to 30% too narrow, by our tests."], "caution": "The crystal's structure or ground state is in some doubt; see the notes after the results.", "structure": {"cell": {"a": 9.714, "c": 6.223}, "sites": [["Y", "3d", 0.1532, 0.3578, 0], ["Y", "3d", 0.3642, 0.2116, 0.5122], ["Mg", "1a", 0, 0, 0.3326], ["Sn", "1b", "1/3", "2/3", 0.4379], ["Sn", "1c", "2/3", "1/3", 0.9498], ["S", "1b", "1/3", "2/3", 0.8203], ["S", "1c", "2/3", "1/3", 0.3303], ["S", "3d", 0.1104, 0.2507, 0.583], ["S", "3d", 0.0822, 0.5603, 0.2584], ["S", "3d", 0.2504, 0.1381, 0.105], ["S", "3d", 0.5193, 0.0821, 0.7695]], "relaxed_in": "r²SCAN", "starting_structure": "a guess, made by putting other elements into a known structure and scaling its cell"}, "values": {"sites": {"Sn1": {"isomer_shift_mm_per_s": 1.36, "quadrupole_splitting_mm_per_s": 0.24, "Vzz_1e21_V_per_m2": -2.93, "asymmetry": 0, "Vzz_axis": "along c (towards a neighbouring S)"}, "Sn2": {"isomer_shift_mm_per_s": 1.36, "quadrupole_splitting_mm_per_s": 0.32, "Vzz_1e21_V_per_m2": -3.89, "asymmetry": 0, "Vzz_axis": "along c (towards a neighbouring S)"}}, "mean_isomer_shift_mm_per_s": 1.36}, "ground_state": {"method": "r²SCAN", "program": "dft", "energy_above_hull_meV_per_atom": 31, "magnetic_order": "none"}, "notes_on_the_results": {"notes": ["By Löwdin's projections, Sn1's valence shell holds 1.15 s and 1.97 p electrons, of which the p orbital along the axis of Vzz holds 0.67 electrons, and the two across it 0.65 each on average; Sn2's valence shell holds 1.15 s and 1.96 p electrons, of which the p orbital along the axis of Vzz holds 0.67 electrons, and the two across it 0.65 each on average. These counts move charge from anions to cations, so they compare only between sites with like neighbours, and to about 0.03 electron. In our tests an imbalance of under 0.2 electron followed the gradient poorly. In a few test crystals an s electron was worth about +3.6 mm/s of shift, and a p electron −0.4.", "The remaining notes are on the crystal's structure and ground state.", "The crystal's relaxation moved far from the starting structure."]}, "run_times": {"this_property": ["r²SCAN single point with electric field gradients (23 atoms, 96 k-points): 12 s on 16 vCPUs (AMD EPYC).", "r²SCAN single point (23 atoms, 96 k-points): 19 s on 16 vCPUs (AMD EPYC).", "Together these used 8.3 vCPU-minutes."]}}